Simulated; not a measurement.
{"material": "amorphous SiO₂/largely crystalline HfO₂ with an oxide layer of 75% Sr and 25% Ca", "family": "dipole layers between amorphous silica and largely crystalline hafnia", "design": {"dopant": "Sr", "codopant": "Ca", "share": 25}, "added_cations_1e14_per_cm2": {"Ca": 1.81, "Sr": 5.44}, "method": "Learned potentials made this structure. NEP89 quenched the two films, and PET-MAD relaxed them, and then, with every mass set to 25 u, melted the middle of the stack at 5000 K, held it at 3200 K for 4.5 ps, cooled it to 1400 K in 9 ps and then to 100 K, and relaxed it. r²SCAN at 500 eV (PAW, Γ point, dipole correction) then relaxed it for up to 12 steps, towards 0.12 eV/Å. Atoms tagged 0 stayed where the potentials put them, and those tagged 2 moved as one body. The undoped stacks' and crystalline oxides' values were calculated beforehand in the DFT code, with the same PAW files. A threshold shift is the vacuum step of a blank, which is the same stack with a layer of HfO₂, less this stack's.", "check_against_measurements": "This method missed its check: for six elements, differences between mean shifts were 0.32 V off, where 0.25 was allowed and predicting no change gives 0.44. That supports a large change's direction, and not its size. The other quantities are unchecked. No measured shift was compared for Ca. Measured with Sr alone, in other stacks: the most negative of five caps of unknown dose (Kirsch et al., Applied Physics Letters, 2008), whose shifts were 0.25 to 0.6 V in size (Sivasubramani et al., VLSI Symposium 2007).", "limits": "There is no silicon channel, gate metal or fixed charge, and the layer was put at the interface by hand. The potentials have no explicit long-range electrostatics. PET-MAD's energies favour large dipoles more than r²SCAN's do, so it probably exaggerates differences between layers. The slab's free faces can set its gap. The melt's height is fixed by an assumed volume for each oxide, which the added thickness mostly repeats.", "note": "This is one small glass. Its step scatters from glass to glass by 0.6 to 1.2 V, depending on the layer, so only the mean of many is a prediction. A state's shares are as the DFT code divides it among the atoms, and another division would give other shares.", "zero_of_the_shifts": "The blank only adds HfO₂ to HfO₂, which should shift nothing, yet its vacuum step lies 0.26 ± 0.05 V from that of the stack with no layer, for an unknown cause. So the zero of these shifts is unsure by about that much, and those from the blank were mostly more negative than the measured ones.", "threshold_shift_of_all_cells_V": {"mean": -1.085, "standard_error": 0.088, "cells": 127, "mean_from_the_stack_with_no_layer": -0.816}, "r2SCAN": {"vacuum_step_hafnia_less_silica_eV": 0.016, "slab_gap_eV": 4.088, "highest_filled_state_shares": {"Si": 0.0, "O": 0.95, "Hf": 0.05, "Sr": 0.0, "Ca": 0.0}, "lowest_empty_state_shares": {"Si": 0.22, "O": 0.68, "Hf": 0.02, "Sr": 0.08, "Ca": 0.0}, "threshold_shift_V": -1.849, "largest_force_left_eV_per_angstrom": 0.061, "dopants": {"Ca": {"effective_coordination_number": 5.09, "oxygen_bond_angstrom": 2.369, "share_of_its_oxygens_on_Si": 0.3, "share_of_its_oxygens_on_Hf": 0.8}, "Sr": {"effective_coordination_number": 5.28, "oxygen_bond_angstrom": 2.546, "share_of_its_oxygens_on_Si": 0.57, "share_of_its_oxygens_on_Hf": 0.57}}, "Si_O_Si_bridges": 40, "oxygens_on_one_Si": 16, "O_O_bonds": 0}, "structure_from_the_learned_potentials": {"cell_angstrom": [10.5, 10.5, 29.0], "elements": "Si O O O O Si O Si O O O O O O O O Si O O O O Si Si O Si Si Si Si O O O O O O O O O Si O O O Si Si O O O Si O Si Si Si Si O O Si O O O O O O O Si Si O O Si Si O Si O O Hf O O O Hf O O Hf O Hf Hf Hf O O O Hf Hf Hf O O O O O O O O O O O Hf O Hf Hf O O O Hf Hf O Hf O Hf O O O O O Hf Hf O O O O O Hf O O O O Hf Hf O Hf O O O O O O O Hf Hf Sr Sr Sr Sr O O Ca Sr Ca O O O O O O Sr", "tags": "1111100110011010000000000111011101111111110010011001101101101011000000012121111111212112121212121221222211211111112122222122211122122111222212221111111111111111", "positions_angstrom": [[2.658, 9.982, 11.074], [5.738, 3.646, 10.946], [1.428, 3.931, 14.176], [2.417, 8.483, 11.5], [4.008, 10.495, 10.327], [8.188, 0.898, 6.787], [1.486, 5.811, 5.138], [3.874, 0.899, 13.443], [3.066, 4.167, 11.375], [5.612, 6.841, 7.134], [10.018, 4.666, 8.397], [8.298, 3.315, 10.021], [7.768, 5.106, 11.859], [2.063, 1.444, 7.758], [8.689, 9.074, 10.401], [3.98, 1.221, 5.809], [5.26, 0.381, 6.38], [0.76, 6.857, 7.453], [5.217, 0.581, 7.98], [10.128, 4.132, 5.891], [8.543, 2.496, 7.113], [6.962, 6.324, 7.933], [1.515, 7.2, 6.047], [6.756, 0.891, 5.975], [4.861, 9.972, 9.089], [1.549, 4.72, 11.155], [9.718, 2.587, 10.41], [0.352, 2.839, 14.697], [9.312, 0.175, 5.812], [4.044, 3.684, 15.543], [5.462, 5.924, 15.544], [0.431, 3.572, 10.956], [3.102, 7.544, 6.261], [10.261, 9.63, 12.766], [4.382, 2.25, 12.725], [5.174, 10.394, 13.562], [6.257, 9.448, 9.761], [1.536, 5.522, 14.004], [1.46, 10.405, 10.027], [10.345, 1.737, 9.15], [6.699, 5.465, 9.307], [4.512, 3.711, 12.014], [1.259, 4.335, 5.851], [4.125, 8.691, 8.395], [1.452, 5.701, 9.806], [7.865, 5.227, 7.067], [2.407, 1.551, 6.128], [8.37, 0.65, 13.771], [4.413, 5.063, 14.741], [0.943, 5.465, 8.274], [9.067, 4.085, 7.146], [7.764, 9.164, 9.125], [9.408, 3.487, 14.808], [0.387, 9.993, 7.677], [9.77, 0.664, 12.955], [0.798, 2.332, 16.188], [1.448, 0.438, 5.432], [9.398, 1.523, 11.586], [5.04, 4.62, 13.251], [7.754, 7.709, 8.366], [0.421, 1.549, 13.709], [8.077, 10.421, 8.132], [7.17, 4.47, 10.554], [3.389, 7.512, 17.038], [0.643, 8.482, 5.494], [5.111, 9.277, 6.055], [0.287, 9.986, 6.054], [4.492, 8.036, 6.939], [2.027, 2.975, 5.394], [0.948, 0.635, 8.678], [1.867, 4.512, 7.354], [3.087, 5.919, 14.206], [8.419, 9.795, 22.324], [6.548, 10.35, 16.867], [4.538, 9.788, 23.81], [1.15, 5.757, 12.38], [10.358, 0.947, 19.615], [8.45, 9.966, 20.217], [0.588, 6.533, 19.298], [1.958, 0.788, 16.633], [3.765, 8.4, 15.714], [5.453, 9.531, 15.424], [0.584, 1.034, 23.421], [9.119, 8.062, 19.471], [7.304, 1.046, 22.041], [7.18, 8.278, 18.828], [9.487, 7.754, 17.462], [5.835, 1.041, 23.434], [0.528, 6.514, 17.093], [3.176, 6.279, 22.33], [7.824, 4.511, 18.375], [1.729, 9.781, 23.848], [10.333, 4.782, 17.597], [4.538, 6.283, 23.811], [3.396, 2.664, 20.232], [1.73, 6.279, 23.848], [5.08, 4.244, 18.203], [6.983, 6.295, 23.862], [1.733, 2.78, 23.848], [6.072, 6.002, 19.921], [4.588, 4.539, 21.846], [0.586, 8.032, 23.425], [4.584, 1.036, 21.849], [0.585, 4.532, 23.424], [1.846, 8.11, 19.766], [3.286, 0.796, 14.941], [4.541, 2.791, 23.803], [2.168, 8.322, 17.797], [7.049, 0.126, 18.808], [5.319, 7.796, 19.859], [0.855, 9.895, 15.924], [3.885, 0.915, 19.513], [0.661, 6.509, 14.952], [9.583, 4.538, 19.58], [9.831, 1.046, 21.837], [1.679, 0.856, 18.647], [9.835, 8.04, 21.841], [4.588, 8.031, 21.852], [9.788, 9.795, 23.795], [5.835, 4.541, 23.436], [8.421, 6.295, 22.33], [3.308, 6.682, 20.177], [7.306, 8.043, 22.044], [6.984, 2.793, 23.856], [6.981, 9.793, 23.853], [0.27, 9.347, 19.659], [6.414, 4.027, 19.747], [5.419, 9.932, 19.703], [2.057, 1.032, 22.033], [9.79, 6.29, 23.803], [8.232, 3.046, 20.277], [8.419, 2.796, 22.325], [3.174, 9.782, 22.331], [4.729, 7.565, 17.935], [5.163, 2.744, 16.913], [3.042, 9.679, 20.265], [9.833, 4.543, 21.84], [2.062, 8.03, 22.04], [7.306, 4.548, 22.046], [2.058, 4.531, 22.035], [0.295, 2.94, 19.611], [9.792, 2.791, 23.797], [5.837, 8.039, 23.439], [3.174, 2.783, 22.326], [2.591, 4.528, 19.046], [0.161, 7.943, 10.938], [7.404, 3.292, 13.623], [8.916, 9.722, 15.905], [3.934, 1.148, 17.469], [6.922, 8.597, 14.739], [8.867, 2.966, 16.924], [1.852, 8.853, 14.031], [6.588, 6.235, 17.376], [2.688, 0.319, 12.477], [2.616, 6.078, 16.974], [6.823, 2.747, 15.978], [9.008, 0.901, 18.113], [8.666, 6.278, 20.271], [5.983, 1.918, 18.99], [7.234, 9.376, 12.431]]}, "structure_after_r2SCAN": {"cell_angstrom": [10.5, 10.5, 29.0], "elements": "Si O O O O Si O Si O O O O O O O O Si O O O O Si Si O Si Si Si Si O O O O O O O O O Si O O O Si Si O O O Si O Si Si Si Si O O Si O O O O O O O Si Si O O Si Si O Si O O Hf O O O Hf O O Hf O Hf Hf Hf O O O Hf Hf Hf O O O O O O O O O O O Hf O Hf Hf O O O Hf Hf O Hf O Hf O O O O O Hf Hf O O O O O Hf O O O O Hf Hf O Hf O O O O O O O Hf Hf Sr Sr Sr Sr O O Ca Sr Ca O O O O O O Sr", "tags": "1111100110011010000000000111011101111111110010011001101101101011000000012121111111212112121212121221222211211111112122222122211122122111222212221111111111111111", "positions_angstrom": [[2.67, 10.058, 11.078], [5.72, 3.7, 10.899], [1.425, 4.101, 14.157], [2.431, 8.564, 11.512], [4.004, 10.54, 10.296], [8.188, 0.898, 6.787], [1.486, 5.811, 5.138], [3.874, 1.083, 13.414], [3.02, 4.214, 11.271], [5.612, 6.841, 7.134], [10.018, 4.666, 8.397], [8.268, 3.35, 9.916], [7.79, 5.126, 11.79], [2.063, 1.444, 7.758], [8.669, 9.063, 10.413], [3.98, 1.221, 5.809], [5.26, 0.381, 6.38], [0.76, 6.857, 7.453], [5.217, 0.581, 7.98], [10.128, 4.132, 5.891], [8.543, 2.496, 7.113], [6.962, 6.324, 7.933], [1.515, 7.2, 6.047], [6.756, 0.891, 5.975], [4.861, 9.972, 9.089], [1.505, 4.763, 11.115], [9.694, 2.634, 10.316], [0.339, 2.961, 14.583], [9.312, 0.175, 5.812], [3.996, 4.134, 15.436], [5.504, 6.337, 15.236], [0.385, 3.623, 10.897], [3.102, 7.544, 6.261], [10.241, 9.747, 12.703], [4.36, 2.454, 12.731], [5.237, 10.652, 13.511], [6.248, 9.44, 9.75], [1.471, 5.69, 13.928], [1.451, 10.444, 10.036], [10.355, 1.773, 9.082], [6.663, 5.491, 9.29], [4.476, 3.862, 11.941], [1.259, 4.335, 5.851], [4.125, 8.691, 8.395], [1.447, 5.753, 9.778], [7.865, 5.227, 7.067], [2.407, 1.551, 6.128], [8.362, 0.81, 13.674], [4.4, 5.444, 14.563], [0.943, 5.465, 8.274], [9.067, 4.085, 7.146], [7.756, 9.162, 9.131], [9.397, 3.628, 14.644], [0.387, 9.993, 7.677], [9.758, 0.784, 12.846], [0.721, 2.361, 16.038], [1.448, 0.438, 5.432], [9.349, 1.55, 11.45], [4.948, 4.91, 13.069], [7.754, 7.709, 8.366], [0.414, 1.716, 13.527], [8.077, 10.421, 8.132], [7.159, 4.489, 10.504], [3.406, 8.236, 16.951], [0.643, 8.482, 5.494], [5.111, 9.277, 6.055], [0.287, 9.986, 6.054], [4.492, 8.036, 6.939], [2.027, 2.975, 5.394], [0.948, 0.635, 8.678], [1.867, 4.512, 7.354], [2.99, 6.223, 14.112], [8.336, 10.478, 22.16], [6.472, 10.997, 16.775], [4.455, 10.471, 23.646], [1.093, 5.828, 12.295], [10.277, 1.593, 19.481], [8.422, 10.629, 20.074], [0.511, 7.377, 18.962], [1.977, 0.902, 16.649], [3.758, 8.858, 15.499], [5.466, 9.964, 15.433], [0.501, 1.717, 23.257], [9.069, 8.685, 19.288], [7.22, 1.729, 21.876], [7.132, 8.98, 18.688], [9.181, 8.184, 17.22], [5.752, 1.724, 23.27], [0.306, 7.076, 16.866], [3.093, 6.962, 22.166], [7.704, 5.197, 18.169], [1.646, 10.464, 23.684], [10.268, 5.332, 17.45], [4.455, 6.966, 23.647], [3.301, 3.353, 20.071], [1.647, 6.962, 23.684], [4.916, 4.826, 18.07], [6.9, 6.978, 23.698], [1.65, 3.463, 23.683], [6.035, 6.684, 19.873], [4.505, 5.222, 21.682], [0.503, 8.715, 23.261], [4.501, 1.719, 21.685], [0.502, 5.215, 23.26], [1.826, 8.851, 19.588], [3.279, 1.028, 14.901], [4.458, 3.474, 23.639], [2.648, 9.422, 17.8], [6.978, 0.759, 18.718], [5.268, 8.435, 19.669], [0.835, 9.93, 15.94], [3.844, 1.595, 19.417], [0.533, 6.707, 14.774], [9.426, 5.132, 19.43], [9.748, 1.729, 21.673], [1.585, 1.485, 18.536], [9.752, 8.723, 21.677], [4.505, 8.714, 21.688], [9.705, 10.478, 23.631], [5.752, 5.224, 23.272], [8.338, 6.978, 22.166], [3.244, 7.387, 19.943], [7.223, 8.726, 21.88], [6.901, 3.476, 23.692], [6.898, 10.476, 23.689], [0.185, 9.989, 19.363], [6.276, 4.751, 19.542], [5.344, 10.559, 19.606], [1.974, 1.714, 21.869], [9.706, 6.973, 23.639], [8.095, 3.714, 20.096], [8.336, 3.479, 22.161], [3.091, 10.465, 22.167], [4.854, 8.1, 17.66], [5.118, 3.263, 16.837], [2.923, 10.425, 20.168], [9.75, 5.226, 21.676], [1.978, 8.713, 21.876], [7.223, 5.231, 21.881], [1.974, 5.214, 21.87], [0.186, 3.585, 19.479], [9.708, 3.474, 23.633], [5.754, 8.722, 23.274], [3.091, 3.466, 22.162], [2.487, 5.181, 18.858], [0.182, 7.998, 10.929], [7.34, 3.39, 13.547], [8.919, 10.354, 15.928], [3.856, 1.702, 17.364], [6.955, 8.908, 14.972], [8.811, 3.541, 16.796], [1.808, 8.97, 13.98], [6.798, 7.046, 16.896], [2.724, 0.443, 12.441], [2.396, 6.98, 16.942], [6.779, 3.254, 15.884], [8.922, 1.538, 17.98], [8.651, 6.926, 20.098], [5.882, 2.536, 18.858], [7.266, 9.402, 12.514]]}, "run_times": ["melt and quench of 2 cells with the learned potential PET-MAD, 64 runs (160 atoms): 2,532 to 5,174 s each on 4 vCPUs (AMD EPYC, Intel Xeon).", "r²SCAN relaxation, 127 runs (160 atoms): 103 to 1,049 s each on 16 vCPUs (AMD EPYC, Intel Xeon).", "HSE06 single point, 4 runs (160 atoms): 415 to 643 s each on 16 vCPUs (AMD EPYC)."]}